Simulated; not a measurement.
{"formula": "LaScO3", "space_group": "Pnma", "property": "barrier to an ion's migration", "of": {"ion": "La", "charge": 3, "mechanism": "vacancy", "path": "the easiest"}, "method": {"name": "HSE06 in a supercell, on paths from nudged elastic bands in the learned potential PET-MAD", "program": "The DFT code, with UPET 0.3.1 and ASE 3.30 for the paths", "known_error": "In our tests on 21 barriers of charged defects in insulators, nearly all of them vacancies, HSE06 missed the measured one by 0.16 eV on average and was too low in 17, where r²SCAN missed by 0.13 eV; none of those had a charge of over 2, for which supercells err more; the highest of those barriers is about 2.7 eV."}, "notes": ["The barrier is the least energy, above the lowest form of one isolated vacancy, at which the hops that were found join into an endless path. The energy to make the vacancy, its binding to other defects, and zero-point motion are left out.", "The supercell has 80 atoms and repeats every 11.4 Å, with the crystal's lattice held. The vacancy is made by removing La³⁺, against a uniform background charge, so no polaron goes with it. A real vacancy may take a lower charge than that. The lattice is r²SCAN's, and HSE06's own could give another barrier. The potential has no notion of charge, so its own energies may be those of another charge.", "The potential's own values and the size corrections come from structures that the learned potential PET-MAD relaxed and DFT didn't. The potential was trained on r²SCAN, and has no notion of charge.", "Each energy has its own size correction, for the strain between the defect and its periodic copies, which the potential finds in a cell of 320 atoms. By a sum over point charges, the charge's interaction with its copies makes the barrier too high by about 1.9 eV divided by the static permittivity, which wasn't calculated.", "HSE06 samples the supercell's whole zone with one special k-point.", "The limiting hop is that of DFT's path, and needn't be the one that sets the potential's own barrier.", "Fixed settings of the search for hops, unless a run says otherwise: BFGS relaxes the defect's forms to 0.015 eV/Å or for 150 steps, whichever comes first. A band starts with 5 to 9 images between its ends, and has springs of 1 eV/Å² and the improved tangent. FIRE moves it to 0.3 eV/Å or for 25 steps, and then, with its top image climbing and looser limits for the others, to 0.04 eV/Å or for 80 steps. A band that passes a resting place is split there. A top image that hasn't settled is then moved on its own, by BFGS. A hop is given up if its ends relax to other places, if over 0.12 eV/Å is left on its top image, or if an atom jumps over 2.2 Å between images. In a larger cell BFGS relaxes each form and saddle to 0.01 eV/Å or for 110 steps, with a saddle kept from moving along its band. Any band still running 120 minutes into the search is stopped, and so is any relaxation at 180 minutes.", "Fixed settings of DFT's correction of a hop: it takes up to 10 quasi-Newton steps, which start from the potential's force constants and move no atom over 0.2 Å. They end once the next is predicted to change the energy by under 0.02 eV, or 0.06 after the last that is allowed, and that change is added. A saddle whose first forces reach 0.15 eV/Å (rms) is also tested by a step off it, if any step is left. HSE06 takes its own such steps after the semilocal functional's, from that one's geometry and force constants wherever it has settled the cell.", "The remaining notes are on the crystal's structure and ground state.", "The gap in r²SCAN is typically 20 to 30% too narrow, by our tests."], "caution": "Some of these results are doubtful; see the notes after them.", "values": {"barrier_eV": 3.27, "path_crosses_the_crystal": "along b", "hops_calculated_in_DFT": [{"between": "two La sites", "length_Å": 4.08, "saddle_above_the_lowest_form_eV": 3.27}, {"between": "two La sites", "length_Å": 4.14, "direction": "along ⟨101⟩", "saddle_above_the_lowest_form_eV": 3.4}, {"between": "two La sites", "length_Å": 3.97, "direction": "along ⟨101⟩", "saddle_above_the_lowest_form_eV": 3.67}], "neighbours_of_the_moving_ion": {"at_the_limiting_saddle": "4 O at 2.22 to 2.37 Å, 2 more O at 3.00 Å and 4 Sc at 3.04 to 3.12 Å", "nearest_other_atom_there": "O at 3.67 Å", "nearest_O_there_had_they_not_moved": "1.71 to 2.44 Å", "nearest_O_when_it_is_on_its_lattice_site": "6 at 2.39 to 2.70 Å"}, "size_correction_in_the_barrier_eV": -0.06, "by_the_learned_potential_alone": {"barrier_eV": 3.28, "energies_along_the_limiting_hop_without_size_correction_eV": [0.0, 0.46, 1.33, 2.52, 3.4, 2.6, 1.38, 0.5, 0.0], "limiting_hop_bows_by_Å": 0.2}}, "structure": {"cell": {"a": 5.796, "b": 8.097, "c": 5.678}, "sites": [["La", "4c", 0.0438, 0.25, 0.4891], ["Sc", "4a", 0, 0, 0], ["O", "4c", 0.4679, 0.25, 0.598], ["O", "8d", 0.2042, 0.5522, 0.7043]], "relaxed_in": "r²SCAN", "starting_structure": "a measured one from the Crystallography Open Database"}, "ground_state": {"method": "r²SCAN", "program": "dft", "energy_above_hull_meV_per_atom": 0, "magnetic_order": "none"}, "notes_on_the_results": {"notes": ["For comparison, r²SCAN by the DFT code puts the limiting saddle 3.32 eV above the same form of the vacancy, with the same correction for the cell's size, where HSE06 has 3.27.", "On the vacancy as r²SCAN had relaxed it, HSE06 found forces of 0.05 eV/Å (rms), and took 1 step, which moved atoms by up to 0.03 Å. On the saddle as r²SCAN had relaxed it, HSE06 found forces of 0.06 eV/Å (rms), and took 1 step, which moved atoms by up to 0.03 Å.", "HSE06's barrier was sought only for the easiest path. In the semilocal functional, the easiest path takes 3.32 eV, and joining hops into one network in all three directions takes 3.45 eV, by a calculation that rests partly on structures which only the potential relaxed.", "The potential's own barrier is rough, as any over 3 eV is, since a potential learns few cells that are so squeezed.", "In the supercell the potential has 3.29 eV for the saddle that limits its own easiest path, and on the same structures, with no atom moved, a second potential, PET-OMat, has 3.13 eV.", "The search follows a limited number of forms and hops, and can miss a lower path. Of 6 candidate hops, 3 were followed to a saddle."]}, "run_times": {"this_property": ["HSE06 single point, 9 runs: from 16 s (20 atoms, 18 k-points) to 49 s (79 atoms, 1 k-point, charged cell) on 16 vCPUs (AMD EPYC), summing to 6.0 min.", "r²SCAN single point, 9 runs: from 7 s (20 atoms, 18 k-points) to 28 s (79 atoms, 1 k-point, charged cell) on 4 vCPUs (AMD EPYC), summing to 3.4 min.", "The learned potential PET-MAD, relaxations and nudged elastic bands for a vacancy's hops (79 atoms, at least 3 paths, minima and saddles relaxed again with 319 atoms): 4.8 min on 16 vCPUs (AMD EPYC).", "The learned potential PET-MAD, finite-difference Hessian to precondition DFT's steps, 4 runs (79 atoms): 49 to 64 s each on 4 vCPUs (AMD EPYC), summing to 3.8 min.", "Together these used 3.4 vCPU-hours."]}}